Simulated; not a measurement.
{"formula": "NbSe3", "space_group": "Cmcm", "property": "plasma frequency and Fermi velocity", "method": {"name": "r²SCAN+rVV10", "program": "The DFT code and BoltzTraP2 26.3.1", "known_error": "In our tests on 28 metals, its plasma frequencies missed the measured ones by 13% in the median and were mostly too high, most of all in the magnets Fe and FeSn, at 1.7 and 2.6 times the measured."}, "notes": ["BoltzTraP2 interpolated the bands from 216 irreducible k-points. The sums over the Fermi surface are at 300 K, without spin–orbit coupling. The plasma frequency is Drude's, unscreened. All electrons are taken to have one mean free path λ, which isn't calculated. Correlations that make electrons heavier are left out."], "structure": {"cell": {"a": 5.287, "b": 18.77, "c": 3.48}, "sites": [["Nb", "4c", 0, 0.1679, 0.25], ["Se", "4c", 0, 0.7257, 0.25], ["Se", "8g", 0.2415, 0.9136, 0.25]], "relaxed_in": "r²SCAN+rVV10", "starting_structure": "a calculated one from the Alexandria database"}, "values": {"plasma_frequency_eV": 4.5, "rms_fermi_velocity_1e5_m_per_s": 7.69, "resistivity_times_mean_free_path_1e-16_ohm_m2": 21.4, "lowest_plasma_frequency_eV": 1.71, "highest_plasma_frequency_eV": 6.9, "resistivity_times_mean_free_path_along_best_axis_1e-16_ohm_m2": 11.4, "resistivity_times_mean_free_path_along_worst_axis_1e-16_ohm_m2": 82.0}, "measured": ["Measured on NbSe3 (P21/m): plasma energy 1.15 eV (along chain direction)."], "ground_state": {"method": "r²SCAN+rVV10", "program": "dft", "energy_above_hull_meV_per_atom": 33, "magnetic_order": "none"}, "notes_on_the_results": {"notes": ["The plasma frequency is 6.90 eV along a, 3.17 along c and 1.71 along b, with a root mean square of 4.50. On their own k-mesh, these sums have 0.28 states per eV and atom at the Fermi level.", "The resistivity times λ is 11.4 × 10⁻¹⁶ Ω m² along a, 24.4 along c and 82.0 along b, with a harmonic mean of 21.4.", "The remaining notes are on the crystal's structure and ground state.", "The crystal lies 33 meV per atom above another structure of this formula, a measured one (COD 1009037) in space group P2_1/m."]}, "run_times": {"this_property": ["r²SCAN+rVV10 single point with band energies, 3 runs (8 atoms, 320 k-points): from 9 s (bands at 84 k-points) to 14 s (bands at 320 k-points) on 16 vCPUs (AMD EPYC), summing to 34 s.", "BoltzTraP2, band interpolation and Boltzmann transport, 2 runs (8 atoms, 4 bands): 4 s (84 irreducible k-points) and 4 s (216 irreducible k-points) on 4 vCPUs (Intel Xeon).", "Together these used 9.6 vCPU-minutes."]}}